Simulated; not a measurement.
{"material": "amorphous Al₇₆Ca₁₃Si₁₁ oxide", "family": "silicate glasses and oxynitrides", "design": {"base": "Al", "second": "Ca", "second_percent": 13, "third": "Si", "third_percent": 11, "fourth": null, "fourth_percent": 0, "nitrogen": 0}, "nominal_atomic_percent": {"Al": 30.52, "Ca": 5.22, "O": 59.84, "Si": 4.42}, "method": "One cell of this glass, which learned potentials quenched from the melt and DFT then relaxed. One cell's values scatter about the glass's. Springs kept the hot anions from pairing. So fast a quench leaves more disorder than a real glass has, and the composition may really crystallise or unmix. VASP then calculated the cells in r²SCAN+rVV10 at one k-point, without spin. A cell counts as relaxed if no force is over 0.15 eV/Å. A learned potential proposes how the ions follow a strain or a field, and directions in which it slides are pinned. That can leave one cell's modulus a fifth too high. The moduli are Voigt's averages, an upper bound. Neighbours are counted within 1.32 times the cation's usual distance to its three nearest anions, and their means are over the cations. The mean bond length averages each kind of bond's median. The formation energy is from the elements' crystals and molecules, whose runs had their own cutoff and k-meshes, with no correction. The electrons' responses are plain r²SCAN's. The spectrum is of independent electrons on a finer mesh, with the empty bands raised by HSE06's shift. Tauc's line is fitted where α is 30,000 to 200,000 per cm, and no gap is given where it ends well below the cells' lowest transitions. The index is at 633 nm, from ε∞ in a finite field, with that spectrum's dispersion.", "check_against_measurements": {"summary": "Against measurements on dense films and bulk glasses of oxides and oxynitrides, this method's mean error, and its root-mean-square error in a change, were: density 1% low and 5% (45 cases); Young's modulus 18% low and 21% (29 cases); index 1% high and 3% (34 cases); dielectric constant κ 3% low and 37% (76 cases); Tauc gap 13% low and 23% (31 cases, and 1 with no value). Over amorphous materials of all sorts, they were 1% high and 2% for 50 bond lengths, and 1% high and 13% for 53 coordination numbers. No formation energy or thermal conductivity was compared.", "properties": {"density": {"bar": "met", "least_change_taken_as_resolved": "12%"}, "Young's modulus": {"bar": "missed, with an error in a change of 21% (23% among films), against a bar of 11% and 64% for predicting no change", "least_change_taken_as_resolved": "26%"}, "refractive index": {"bar": "missed, with an error in a change of 4.1% among films, against a bar of 3.5% and 19% for predicting no change", "least_change_taken_as_resolved": "7%"}, "dielectric constant κ": {"bar": "missed, with an error in a change of 37% (45% among films), against a bar of 15% and 90% for predicting no change", "least_change_taken_as_resolved": "57%"}, "Tauc gap": {"bar": "missed, with an error in a change of 23%, against a bar of 9% and 39% for predicting no change", "least_change_taken_as_resolved": "26%"}, "mean bond length": {"bar": "missed, with an error in a change of 2.7% among films, against a bar of 2% and 22% for predicting no change", "least_change_taken_as_resolved": "4%"}, "mean coordination number": {"bar": "missed, with an error in a change of 13% (15% among films), against a bar of 10% and 69% for predicting no change", "least_change_taken_as_resolved": "17%"}}}, "atoms_in_the_cell": {"Al": 30, "Ca": 6, "O": 59, "Si": 4}, "density_g_per_cm3": 2.955, "youngs_modulus_gpa": 111.944, "mean_coordination": 4.75, "mean_bond_length_angstrom": 1.917, "formation_energy_ev_per_atom": -3.207, "static_dielectric_constant": 8.208, "refractive_index": 1.653, "tauc_gap_ev": 5.787, "bulk_modulus_gpa": 106.933, "shear_modulus_gpa": 42.226, "electronic_dielectric_constant": 2.69, "hse06_gap_between_levels_at_gamma_ev": 5.296, "failures": [], "structure_from_the_learned_potential": {"cubic_cell_side_angstrom": 10.589, "positions_angstrom": {"Al": [[6.09, 7.472, 5.176], [9.197, 3.329, 4.038], [2.226, 5.399, 7.734], [6.677, 9.858, 1.639], [6.974, 8.214, 10.029], [0.744, 0.289, 10.114], [4.194, 10.143, 10.133], [3.199, 8.973, 4.666], [8.666, 4.745, 1.251], [5.418, 4.85, 6.986], [7.576, 7.213, 2.048], [4.389, 7.476, 9.242], [8.626, 8.917, 4.296], [10.19, 6.145, 3.646], [5.566, 5.626, 2.539], [0.262, 7.842, 6.087], [6.354, 5.048, 10.219], [8.218, 3.648, 8.714], [1.114, 8.376, 3.289], [7.392, 1.077, 4.207], [10.256, 4.959, 6.603], [4.221, 8.246, 1.568], [1.116, 5.048, 0.181], [8.201, 9.026, 7.187], [2.686, 5.608, 2.699], [6.872, 0.602, 9.196], [7.502, 6.334, 7.588], [10.228, 2.578, 1.725], [2.73, 3.147, 6.442], [0.022, 0.693, 4.39]], "Ca": [[3.437, 2.896, 9.491], [9.19, 1.425, 7.127], [5.648, 2.238, 1.387], [2.359, 0.356, 2.024], [4.816, 10.188, 6.951], [1.505, 8.103, 8.821]], "O": [[5.769, 0.935, 4.96], [7.731, 7.88, 8.422], [9.921, 7.701, 4.491], [4.793, 10.052, 1.268], [9.972, 4.755, 4.707], [0.466, 0.884, 8.496], [1.806, 4.579, 9.246], [9.917, 9.073, 6.892], [1.685, 8.261, 5.105], [10.553, 2.238, 3.481], [6.854, 5.532, 1.358], [2.332, 9.78, 7.486], [8.173, 2.41, 5.04], [6.798, 4.671, 8.124], [7.248, 10.0, 10.487], [3.426, 8.232, 10.55], [6.124, 8.069, 1.209], [0.817, 6.497, 7.126], [9.493, 3.658, 7.555], [5.14, 9.053, 8.94], [7.886, 2.01, 9.094], [0.343, 1.272, 0.89], [2.543, 0.276, 10.308], [0.881, 10.152, 3.486], [3.425, 5.11, 4.252], [3.695, 2.674, 4.989], [4.07, 1.501, 2.821], [1.247, 6.49, 3.175], [5.981, 6.502, 6.65], [1.399, 4.219, 6.516], [10.338, 4.113, 0.844], [5.209, 3.81, 10.439], [3.803, 4.264, 7.387], [2.977, 8.74, 2.869], [3.327, 0.107, 5.005], [4.127, 6.504, 2.079], [8.59, 3.298, 2.333], [0.003, 9.253, 10.108], [8.931, 6.146, 6.704], [6.457, 6.681, 3.638], [8.125, 4.629, 10.155], [7.805, 8.849, 2.78], [10.571, 8.364, 1.943], [0.419, 6.7, 10.494], [5.143, 0.995, 9.501], [3.262, 6.761, 8.187], [8.989, 6.068, 2.414], [0.675, 1.015, 5.988], [5.297, 3.931, 2.945], [7.479, 8.52, 5.599], [5.719, 4.145, 5.458], [7.339, 10.501, 7.602], [2.762, 1.739, 7.442], [8.502, 7.647, 0.409], [2.278, 4.569, 1.399], [8.903, 0.046, 4.582], [5.887, 6.648, 9.652], [7.009, 0.791, 2.514], [4.708, 8.481, 5.294]], "Si": [[10.142, 7.98, 0.472], [4.29, 1.197, 4.351], [1.57, 0.591, 7.314], [4.567, 4.001, 4.383]]}}, "structure_relaxed_by_dft": {"cubic_cell_side_angstrom": 10.578, "positions_angstrom": {"Al": [[6.089, 7.466, 5.175], [9.171, 3.333, 4.042], [2.218, 5.384, 7.725], [6.671, 9.852, 1.641], [6.954, 8.217, 10.007], [0.739, 0.289, 10.103], [4.184, 10.13, 10.115], [3.206, 8.964, 4.66], [8.647, 4.745, 1.255], [5.407, 4.841, 6.987], [7.565, 7.207, 2.035], [4.388, 7.462, 9.225], [8.624, 8.906, 4.284], [10.18, 6.143, 3.64], [5.552, 5.623, 2.524], [0.28, 7.843, 6.081], [6.348, 5.036, 10.198], [8.217, 3.647, 8.708], [1.114, 8.37, 3.286], [7.383, 1.07, 4.225], [10.244, 4.946, 6.592], [4.217, 8.243, 1.558], [1.107, 5.033, 0.181], [8.205, 9.017, 7.176], [2.682, 5.607, 2.698], [6.864, 0.602, 9.18], [7.49, 6.328, 7.582], [10.194, 2.568, 1.724], [2.717, 3.133, 6.434], [0.023, 0.695, 4.38]], "Ca": [[3.433, 2.87, 9.493], [9.184, 1.421, 7.125], [5.664, 2.243, 1.398], [2.365, 0.354, 2.018], [4.795, 10.204, 6.966], [1.509, 8.083, 8.815]], "O": [[5.758, 0.937, 4.972], [7.725, 7.874, 8.409], [9.922, 7.702, 4.487], [4.787, 10.052, 1.257], [9.964, 4.755, 4.699], [0.467, 0.874, 8.484], [1.803, 4.561, 9.237], [9.922, 9.07, 6.894], [1.696, 8.25, 5.097], [10.525, 2.239, 3.479], [6.844, 5.533, 1.349], [2.339, 9.755, 7.481], [8.162, 2.405, 5.051], [6.785, 4.663, 8.129], [7.237, 10.001, 10.477], [3.42, 8.242, 10.524], [6.107, 8.068, 1.203], [0.815, 6.489, 7.117], [9.491, 3.644, 7.551], [5.159, 9.032, 8.938], [7.871, 2.012, 9.089], [0.318, 1.261, 0.89], [2.541, 0.297, 10.291], [0.888, 10.143, 3.481], [3.441, 5.131, 4.25], [3.687, 2.679, 4.98], [4.069, 1.506, 2.813], [1.248, 6.487, 3.172], [5.97, 6.491, 6.646], [1.39, 4.208, 6.507], [10.32, 4.105, 0.852], [5.202, 3.797, 10.436], [3.791, 4.25, 7.376], [2.985, 8.733, 2.863], [3.312, 0.112, 4.997], [4.113, 6.497, 2.053], [8.56, 3.295, 2.333], [0.012, 9.238, 10.096], [8.914, 6.125, 6.697], [6.435, 6.679, 3.629], [8.124, 4.631, 10.143], [7.797, 8.839, 2.771], [10.557, 8.349, 1.946], [0.421, 6.688, 10.483], [5.127, 0.982, 9.448], [3.261, 6.744, 8.175], [8.973, 6.07, 2.414], [0.683, 1.017, 5.975], [5.297, 3.93, 2.946], [7.487, 8.503, 5.591], [5.724, 4.126, 5.467], [7.337, 10.488, 7.592], [2.771, 1.721, 7.429], [8.488, 7.646, 0.4], [2.267, 4.562, 1.406], [8.9, 0.043, 4.583], [5.885, 6.641, 9.642], [6.992, 0.782, 2.534], [4.719, 8.492, 5.293]], "Si": [[10.127, 7.969, 0.472], [4.281, 1.2, 4.348], [1.572, 0.58, 7.302], [4.569, 4.005, 4.39]]}}, "run_times": ["melt and quench on the learned potential PET-MAD-S 1.6 (with VASP's single points, to correct its pressure), 6 runs (97 to 100 atoms): 5,249 to 7,150 s each on 4 vCPUs (AMD EPYC).", "r²SCAN+rVV10 relaxation in VASP, 6 runs (97 to 100 atoms): 255 to 456 s each on 16 vCPUs (AMD EPYC, Intel Xeon).", "r²SCAN response to a field in VASP, 4 runs (97 to 100 atoms): 816 to 1,364 s each on 16 vCPUs (AMD EPYC).", "r²SCAN+rVV10 force constants in VASP, 4 runs (97 to 100 atoms): 451 to 684 s each on 16 vCPUs (AMD EPYC, Intel Xeon).", "r²SCAN+rVV10 elastic constants in VASP, 6 runs (97 to 100 atoms): 676 to 1,178 s each on 16 vCPUs (AMD EPYC).", "HSE06 levels in VASP, 4 runs (97 to 100 atoms): 101 to 148 s each on 16 vCPUs (AMD EPYC).", "r²SCAN optical spectrum in VASP, 4 runs (97 to 100 atoms): 256 to 621 s each on 16 vCPUs (AMD EPYC)."]}